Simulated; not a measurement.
{"formula": "Zr3CAs", "space_group": "Cmcm", "property": "relaxed structure and formation energy", "method": {"name": "r²SCAN", "program": "dft", "known_error": "On compounds other than oxides and halides in our tests, it missed measured formation enthalpies by 0.06 eV per atom and volumes by 1.6% on average. Its competing phases and elements may have used any of our builds. Put on one zero, their energies agreed within 0.13 meV per atom in nine of ten, but about one magnetic run in fifty ended in another state."}, "notes": ["A learned potential took the relaxation's first steps, and DFT finished it. No distortion of lower symmetry was looked for, except any that an order of spins or orbitals brings, so the crystal may be unstable against one.", "The hull is built from a list of measured and predicted phases of these elements, in the same method. Most of those were relaxed by a learned potential and then loosely by DFT, which in a few left the potential's cell as it was.", "In our tests the cohesive energies of 22 transition metals missed by 0.4 eV per atom on average, and a compound carries its elements' errors in proportion.", "The states at the Fermi level are averaged over about 0.1 eV.", "A label such as Zr1 counts that element's sites, in the structure's order.", "Our list of phases has no other structure of this formula, so none was compared."], "structure": {"cell": {"a": 3.519, "b": 11.187, "c": 8.781}, "sites": [["Zr", "4c", 0, 0.0598, 0.25], ["Zr", "8f", 0, 0.3696, 0.055], ["C", "4a", 0, 0, 0], ["As", "4c", 0, 0.7473, 0.25]], "relaxed_in": "r²SCAN", "before_relaxation": {"source": "a calculated one from the Alexandria database", "space_group": "Cmcm", "cell": {"a": 3.524, "b": 11.23, "c": 8.824}, "sites": [["Zr", "4c", 0, 0.0594, 0.25], ["Zr", "8f", 0, 0.3696, 0.0549], ["C", "4a", 0, 0, 0], ["As", "4c", 0, 0.7474, 0.25]]}}, "values": {"formation_energy_eV_per_atom": -1.101, "energy_above_hull_meV_per_atom": 0, "cohesive_energy_eV_per_atom": 6.61, "band_gap_eV": 0.0, "states_at_fermi_level_per_eV_per_atom": 0.39, "unenhanced_sommerfeld_coefficient_mJ_per_K2_per_mol_of_atoms": 0.93, "density_g_per_cm3": 6.93, "volume_Å3_per_atom": 17.29, "magnetic_order": "none", "dimensions_of_bonding": 3, "is_polar": false, "nearest_neighbours_Å": {"Zr–C": 2.3, "Zr–As": 2.74}, "neighbours": {"Zr1": "2 C at 2.30 Å (146° apart), 2 As at 2.74 Å and 10 Zr (4 at 3.25, 4 at 3.30 and 2 at 3.52 Å) [1 more As at 3.50 Å]", "Zr2": "2 C at 2.34 Å (98° apart), 3 As (2 at 2.81 and 1 at 2.98 Å) and 10 Zr at 3.07 to 3.52 Å", "C": "6 Zr (2 at 2.30 and 4 at 2.34 Å)", "As": "8 Zr (2 at 2.74, 4 at 2.81 and 2 at 2.98 Å)"}, "lowest_mixture_of_other_formulas": [{"formula": "Zr6C4As", "space_group": "Cmcm", "share_of_atoms": 0.55, "formation_energy_eV_per_atom": -1.064, "structure_is_by_analogy": true}, {"formula": "Zr7As4", "space_group": "C2/m", "share_of_atoms": 0.33, "formation_energy_eV_per_atom": -1.126, "structure_is_from": "the Materials Project"}, {"formula": "Zr3As", "space_group": "P4_2/n", "share_of_atoms": 0.12, "formation_energy_eV_per_atom": -0.834, "structure_is_from": "the Materials Project"}], "energy_above_that_mixture_meV_per_atom": -44}, "notes_on_the_results": {"notes": ["Through its 2 C and 2 As, Zr1 shares edges with 6 Zr, and corners with 12 Zr (Zr–C/As–Zr 80 to 180°). Through its 2 C and 3 As, Zr2 shares edges with 9 Zr, and corners with 13 Zr (Zr–C/As–Zr 89 to 180°).", "The formation energy is relative to ω-Zr (lower in r²SCAN than its usual form), graphite and black As (not its usual form).", "The relaxed crystal is itself among the listed phases, one from Alexandria.", "No lower state came from starting with parallel spins."]}, "run_times": {"relaxation_and_ground_state": ["The learned potential PET-MAD, first guess at the structure, which DFT may not use (10 atoms): 13 s on 4 vCPUs (AMD EPYC).", "r²SCAN single point, 5 runs (10 atoms): from 10 s (192 k-points, light settings) to 24 s (576 k-points) on 4 vCPUs (AMD EPYC), summing to 85 s.", "r²SCAN relaxation (10 atoms, 288 k-points, 6 steps): 11 s on 16 vCPUs (AMD EPYC).", "r²SCAN single point with band energies (10 atoms, 288 k-points, bands at 242 k-points): 12 s on 16 vCPUs (AMD EPYC).", "Together these used 13 vCPU-minutes."]}}